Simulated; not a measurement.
{"material": "amorphous Al₅₀Sc₅₀ oxide", "nominal_atomic_percent": {"Al": 20.0, "O": 60.0, "Sc": 20.0}, "how_its_cells_were_made": "The learned potential PET-MAD-S 1.6 cooled 6 melts of about 100 atoms (starting temperature 3400 to 3600 K) at 74 to 230 K/ps, with its pressure corrected to DFT's, to 45% of their starting temperature, and then to 300 K in a few ps. VASP, in r²SCAN+rVV10 without spin, then relaxed each glass's atoms and volume at 0 K. Springs kept the hot anions from pairing. So fast a quench leaves more disorder than a real glass has, and the composition may really crystallise or unmix.", "cell": "Number 4 of 6. One cell's values scatter about the glass's.", "atoms_in_the_cell": {"Al": 20, "O": 60, "Sc": 20}, "structure": {"method": "A learned potential's quench, last relaxed in r²SCAN+rVV10 by our DFT code.", "cubic_cell_side_angstrom": 10.452, "positions_angstrom": {"Al": [[2.1, 2.72, 4.9], [0.34, 5.26, 6.2], [9.6, 9.77, 10.01], [5.96, 6.11, 6.76], [5.03, 9.66, 4.21], [5.16, 6.57, 3.7], [9.53, 3.57, 4.15], [4.72, 8.26, 8.38], [6.04, 3.4, 8.07], [0.2, 8.19, 5.12], [7.96, 5.65, 4.34], [3.31, 4.22, 7.18], [7.28, 10.25, 8.37], [9.27, 5.67, 1.78], [8.31, 1.97, 6.65], [1.51, 9.35, 8.06], [4.28, 3.32, 3.0], [2.52, 10.44, 5.88], [5.24, 1.85, 5.58], [6.37, 0.98, 0.56]], "O": [[6.15, 8.28, 4.1], [5.0, 4.94, 2.84], [9.14, 5.0, 5.41], [4.69, 7.3, 6.92], [1.95, 6.78, 2.11], [0.83, 6.57, 5.0], [8.65, 6.78, 3.11], [10.45, 4.68, 2.75], [0.04, 3.45, 10.26], [7.29, 4.06, 9.02], [5.14, 4.84, 0.13], [1.36, 8.81, 6.38], [2.24, 6.7, 9.82], [7.93, 5.04, 0.82], [6.36, 5.94, 5.04], [6.93, 10.2, 1.73], [2.46, 9.15, 1.1], [5.7, 9.66, 8.03], [4.08, 0.73, 6.38], [8.1, 0.21, 6.88], [8.28, 9.02, 9.11], [9.78, 2.2, 2.84], [7.19, 6.64, 7.91], [4.48, 2.43, 1.45], [4.78, 2.44, 8.73], [1.64, 1.04, 4.77], [10.32, 5.88, 7.83], [9.11, 8.11, 6.0], [9.85, 9.2, 1.2], [1.73, 0.58, 7.53], [10.18, 6.3, 0.41], [3.46, 9.16, 4.95], [6.55, 2.47, 6.68], [3.17, 9.05, 8.36], [7.3, 2.27, 1.35], [5.48, 2.49, 3.94], [1.58, 1.26, 1.99], [7.88, 4.18, 3.33], [3.48, 6.56, 4.34], [0.73, 3.74, 5.21], [4.31, 9.99, 2.67], [2.27, 3.71, 8.54], [7.12, 7.6, 0.91], [6.21, 0.36, 4.85], [2.56, 3.49, 3.36], [8.7, 10.09, 3.78], [0.87, 8.97, 3.72], [3.55, 3.1, 5.84], [4.54, 7.38, 2.17], [2.63, 1.45, 9.9], [2.24, 5.49, 6.67], [5.0, 7.44, 9.89], [0.32, 8.72, 9.11], [8.64, 2.22, 4.98], [10.01, 0.96, 9.86], [7.25, 1.15, 9.47], [2.36, 4.41, 0.78], [4.94, 0.07, 10.44], [9.45, 2.56, 7.84], [5.04, 4.74, 7.42]], "Sc": [[7.61, 1.5, 3.35], [3.67, 3.27, 10.2], [6.54, 4.06, 1.74], [5.47, 8.75, 1.04], [0.88, 3.08, 1.64], [2.87, 7.29, 6.06], [0.87, 2.02, 8.78], [3.62, 6.16, 0.73], [0.27, 0.4, 3.17], [9.06, 7.43, 7.93], [2.81, 8.45, 2.96], [4.0, 0.6, 8.48], [8.62, 2.75, 9.78], [6.7, 6.05, 9.94], [1.04, 7.84, 0.55], [7.66, 9.42, 5.31], [8.22, 8.64, 2.21], [1.78, 5.48, 3.55], [0.97, 5.2, 9.54], [3.24, 0.54, 1.19]]}}, "density": {"method": "The volume that VASP's r²SCAN+rVV10 gave after the learned potential's quench.", "known_error": "It was 4% from the measured density (root mean square) in 45 oxide glasses and dense films.", "g_per_cm3": 3.49}, "thermal_conductivity": {"method": "Calculated by the harmonic theory of Allen and Feldman, in r²SCAN+rVV10 without spin, by our plane-wave PAW DFT code. That relaxed the cell's atoms again at its volume, to 0.003 eV/Å, and found its force constants by perturbation theory, at 500 eV and Γ. They were interpolated to 4×4×4 wavevectors, with the long-ranged forces of the Born charges. A mode's diffusivity sums its couplings to the others by the heat flux, and we gave that sum's delta function a Gaussian's standard deviation of 1.3 meV, which is four spacings of the lower half of the modes. The modes have Bose–Einstein statistics, and the structure is frozen at every temperature. Anharmonicity, the long free paths of sound waves, any electrons' heat and a film's interfaces are left out.", "known_error": "It usually reads low, and it failed its check on films. For about 55 bulk oxide glasses at room temperature, it gave a median 0.8 of the measured value, and 0.65 to 1.1 for eight in ten. About a quarter of those were measured as diffusivities, which we multiplied by our own heat capacities. For 19 oxide and nitride films the median was 0.8 too, but that range was 0.5 to 1.6, and it predicted the changes between one laboratory's films no better than assuming none. In–Zn and In–Ga–Zn oxides read 0.45 to 0.75, and no oxide of Hf or Zr could be checked. Other temperatures are nearly unchecked, and the cold values can be much lower still, as Si₃N₄'s was at 100 K.", "at_300_k_w_per_m_k": 1.36, "along_x_y_and_z_at_300_k_w_per_m_k": [1.34, 1.48, 1.27], "by_temperature_w_per_m_k": {"100 K": 0.574, "150 K": 0.879, "200 K": 1.1, "250 K": 1.25, "300 K": 1.36, "400 K": 1.5, "500 K": 1.57, "600 K": 1.62}}, "dielectric_response": {"method": "Perturbation theory in r²SCAN+rVV10 by our DFT code, on a shifted 2×2×2 mesh, with the ions' part from the harmonic modes at Γ. One soft mode can dominate that part in a cell.", "known_error": "These weren't themselves checked against measurements. In 356 oxide cells both constants were a median 2% above those of a method in VASP, whose static constant erred by about 25% against measured oxides. That one was 1.6 to 1.8 times too high for five of nine films with much La or Zr, and only 0.4 to 0.6 of the four highest measured constants, those of Nb₂O₅, SrTa₂O₆, LaLuO₃ and a bismuth borate.", "electronic_dielectric_constant": 3.57, "static_dielectric_constant": 14.3, "mean_born_charges_e": {"Al": 2.83, "O": -2.14, "Sc": 3.59}}, "notes_on_the_results": {"remarks": ["1 of the 6 melts showed Bragg peaks at first, and ended amorphous only when cooled again, faster."]}, "run_times": ["r²SCAN+rVV10 relaxation, perturbation theory with a field and Allen–Feldman sums in our DFT code (100 atoms): 439 s on 16 vCPUs (AMD EPYC)."]}